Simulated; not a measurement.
{"formula": "NaCu(SO4)F", "space_group": "C2/c", "property": "phonon spectrum", "method": {"name": "harmonic phonons by finite displacements in r²SCAN", "program": "The DFT code for the forces and phonopy 4.13 for the dynamical matrices, with our own scripts for the force constants, their interpolation and the sums", "known_error": "In our tests of r²SCAN on magnetic insulators, mostly with a U, the highest optical frequency at Γ, without any longitudinal shift, was typically 1% from the measured one and at worst 35% (17 crystals), and the entropy, which lacks the spins' part, up to 22% too low (4). Those tests had phonopy's usual interpolation, and not this one, which hasn't been tested against measurement. It's least sure for the softest sound waves, which it can make too stiff or too soft, and so for the displacements, above all in layers, chains or molecules."}, "notes": ["The force constants are from frozen waves at 6 distinct wavevectors, on a superlattice that is at least 10 Å across. One further wave was calculated apart, and the interpolation doesn't use it.", "The LO–TO splitting is from Born charges and ε∞ found by perturbation theory with PBEsol+U, on the crystal as relaxed in PBEsol+U, with a U of 7 eV on Cu, so the longitudinal modes and the highest frequency are less sure than the rest.", "The optical frequencies at Γ are without the shift of the longitudinal modes.", "The sums over the modes are given whether or not the crystal survives to each temperature, and leave out anharmonicity, thermal expansion and the spins' part.", "An instability between the calculated wavevectors could be missed, as could a weak one to a uniform strain.", "The Debye temperature is that of a Debye spectrum with the same mean frequency, and can lie far from the usual one, which rests on the sound waves.", "Wavevectors q are in the reciprocal axes of the conventional cell. After ≡ comes the shortest equivalent one.", "The remaining notes are on the crystal's structure and ground state.", "r²SCAN can choose the wrong magnetic order, or give one to a crystal that really has none."], "caution": "The crystal's structure or ground state is in some doubt; see the notes after the results.", "structure": {"cell": {"a": 6.784, "b": 8.517, "c": 6.839, "beta": 109.41}, "sites": [["Na", "4e", 0, 0.3508, 0.25], ["Cu", "4a", 0, 0, 0], ["S", "4e", 0, 0.6985, 0.25], ["O", "8f", 0.1148, 0.1982, 0.6453], ["O", "8f", 0.1488, 0.4006, 0.9059], ["F", "4e", 0, 0.0926, 0.25]], "relaxed_in": "r²SCAN", "starting_structure": "a calculated one from the Materials Project"}, "values": {"has_imaginary_modes": false, "highest_frequency_cm-1": 1220, "optical_frequencies_at_gamma_cm-1": [38, 42, 93, 102, 116, 119, 120, 128, 141, 150, 151, 170, 177, 195, 200, 211, 216, 230, 256, 257, 270, 293, 301, 354, 432, 433, 457, 478, 502, 515, 553, 585, 599, 612, 614, 630, 639, 956, 959, 991, 1022, 1101, 1106, 1149, 1191], "highest_longitudinal_frequency_at_gamma_cm-1": 1220, "frequencies_at_zone_boundary_cm-1": {"q = (1, 0, 0) ≡ (0, 1, 0)": [32, 48, 69, 86, 88, 93, 93, 115, 121, 129, 132, 140, 146, 160, 189, 190, 193, 208, 215, 217, 222, 249, 253, 276, 302, 309, 359, 432, 445, 445, 481, 505, 524, 553, 583, 596, 615, 616, 629, 643, 958, 961, 1006, 1010, 1106, 1159, 1178, 1183], "q = (1/2, 1/2, 1/2)": [40, 55, 66, 93, 98, 106, 118, 122, 136, 143, 143, 149, 151, 152, 168, 174, 179, 182, 200, 200, 246, 251, 260, 269, 298, 298, 396, 399, 432, 441, 500, 505, 542, 543, 583, 598, 613, 614, 636, 639, 958, 958, 1005, 1031, 1098, 1148, 1161, 1188], "q = (0, 0, 1/2)": [41, 41, 52, 52, 76, 76, 128, 128, 132, 132, 152, 152, 158, 158, 173, 173, 185, 185, 199, 199, 229, 229, 268, 268, 307, 307, 389, 389, 441, 441, 503, 503, 543, 543, 598, 598, 613, 613, 634, 634, 957, 957, 1021, 1021, 1103, 1103, 1193, 1193], "q = (1/2, 1/2, 0)": [41, 44, 61, 77, 101, 104, 105, 111, 126, 128, 145, 148, 150, 155, 167, 184, 188, 191, 203, 209, 216, 243, 248, 295, 304, 318, 366, 434, 438, 449, 481, 501, 515, 554, 590, 596, 611, 618, 634, 643, 958, 961, 1004, 1017, 1119, 1123, 1173, 1204], "q = (1, 0, 1/2) ≡ (0, 1, 1/2)": [52, 52, 92, 92, 97, 97, 106, 106, 133, 133, 146, 146, 164, 164, 177, 177, 189, 189, 207, 207, 232, 232, 274, 274, 302, 302, 397, 397, 435, 435, 502, 502, 542, 542, 591, 591, 616, 616, 636, 636, 959, 959, 1016, 1016, 1128, 1128, 1180, 1180]}, "dispersion_cm-1": {"(ζ, 0, 0)": {"ζ = 0": [0, 0, 0, 39, 42, 93, 102, 116, 119, 120, 140, 141, 151, 169, 177, 189, 200, 210, 216, 230, 234, 256, 257, 269, 293, 301, 354, 432, 433, 457, 478, 502, 515, 553, 589, 599, 612, 614, 630, 647, 956, 959, 1005, 1022, 1101, 1106, 1191, 1209], "ζ = 1/2*": [39, 50, 56, 61, 85, 90, 110, 112, 120, 134, 137, 139, 146, 167, 175, 181, 187, 210, 220, 222, 224, 253, 253, 273, 301, 307, 357, 433, 439, 448, 482, 503, 516, 553, 589, 592, 615, 616, 629, 647, 956, 960, 1008, 1016, 1113, 1128, 1173, 1203], "ζ = 1": [32, 48, 69, 86, 88, 93, 93, 115, 121, 129, 132, 140, 146, 160, 189, 190, 193, 208, 215, 217, 222, 249, 253, 276, 302, 309, 359, 432, 445, 445, 481, 505, 524, 553, 583, 596, 615, 616, 629, 643, 958, 961, 1006, 1010, 1106, 1159, 1178, 1183]}, "(0, ζ, 0)": {"ζ = 0": [0, 0, 0, 38, 42, 93, 103, 116, 119, 120, 128, 150, 151, 154, 170, 177, 195, 200, 211, 222, 230, 256, 257, 270, 301, 328, 354, 432, 445, 460, 478, 502, 515, 553, 585, 599, 614, 620, 630, 639, 959, 967, 991, 1022, 1101, 1149, 1186, 1191], "ζ = 1/2*": [30, 35, 43, 56, 95, 101, 111, 118, 125, 133, 140, 143, 157, 161, 165, 183, 189, 193, 201, 204, 214, 247, 248, 295, 312, 313, 368, 431, 440, 455, 479, 503, 520, 553, 584, 596, 614, 618, 629, 642, 959, 964, 998, 1017, 1104, 1156, 1183, 1184], "ζ = 1": [32, 48, 69, 86, 88, 93, 93, 115, 121, 129, 132, 140, 146, 160, 189, 190, 193, 208, 215, 217, 222, 249, 253, 276, 302, 309, 359, 432, 445, 445, 481, 505, 524, 553, 583, 596, 615, 616, 629, 643, 958, 961, 1006, 1010, 1106, 1159, 1178, 1183]}, "(0, 0, ζ)": {"ζ = 0": [0, 0, 0, 42, 79, 93, 102, 118, 119, 120, 134, 141, 151, 155, 177, 177, 195, 200, 216, 224, 230, 256, 257, 269, 293, 311, 354, 432, 433, 457, 478, 502, 515, 577, 599, 599, 612, 614, 630, 639, 956, 959, 1017, 1022, 1101, 1106, 1191, 1199], "ζ = 1/4*": [26, 26, 44, 61, 79, 89, 92, 121, 127, 133, 138, 144, 152, 160, 175, 177, 189, 195, 211, 213, 226, 242, 261, 276, 295, 312, 365, 415, 434, 450, 500, 502, 516, 569, 598, 599, 613, 613, 631, 638, 956, 959, 1019, 1022, 1102, 1105, 1191, 1197], "ζ = 1/2": [41, 41, 52, 52, 76, 76, 128, 128, 132, 132, 152, 152, 158, 158, 173, 173, 185, 185, 199, 199, 229, 229, 268, 268, 307, 307, 389, 389, 441, 441, 503, 503, 543, 543, 598, 598, 613, 613, 634, 634, 957, 957, 1021, 1021, 1103, 1103, 1193, 1193]}}, "density_of_states": {"bin_width_cm-1": 100, "percent_of_modes": [12, 27, 13, 5, 8, 11, 8, 0, 0, 4, 4, 8, 0]}, "mean_frequency_cm-1": 422, "mean_frequency_by_element_cm-1": {"Na": 149, "Cu": 205, "S": 673, "O": 506, "F": 324}, "debye_temperature_of_the_mean_frequency_K": 809, "widest_gap_cm-1": 307, "branch_groups": [{"branches": 26, "range_cm-1": [0, 328], "kinetic_energy_percent": {"O": 39, "Na": 22, "Cu": 20, "F": 11}}, {"branches": 4, "range_cm-1": [354, 460], "kinetic_energy_percent": {"O": 50, "F": 38}}, {"branches": 6, "range_cm-1": [478, 599], "kinetic_energy_percent": {"O": 58, "F": 27}}, {"branches": 2, "range_cm-1": [611, 620], "kinetic_energy_percent": {"O": 79, "S": 20}}, {"branches": 2, "range_cm-1": [628, 648], "kinetic_energy_percent": {"O": 78, "S": 19}}, {"branches": 2, "range_cm-1": [955, 967], "kinetic_energy_percent": {"O": 95}}, {"branches": 2, "range_cm-1": [991, 1070], "kinetic_energy_percent": {"O": 57, "S": 43}}, {"branches": 4, "range_cm-1": [1096, 1220], "kinetic_energy_percent": {"O": 57, "S": 43}}], "zero_point_energy_meV_per_atom": 78.5, "vibrational_free_energy_meV_per_atom": {"50 K": 78, "100 K": 76, "200 K": 65, "298 K": 46, "600 K": -44, "1000 K": -217}, "vibrational_entropy_J_per_K_mol_atoms": {"50 K": 2.2, "100 K": 6.7, "200 K": 14.8, "298 K": 21.2, "600 K": 35.3, "1000 K": 47.1}, "isochoric_heat_capacity_J_per_K_mol_atoms": {"50 K": 4.1, "100 K": 8.9, "200 K": 14.5, "298 K": 17.7, "600 K": 22.1, "1000 K": 23.8}, "isochoric_specific_heat_at_298_K_J_per_g_K": 0.703, "mean_on_site_force_constant_N_per_m": {"Na": 42, "Cu": 226, "S": 1195, "O": 352, "F": 149}, "rms_displacement_along_one_axis_at_298_K_Å": {"Na": 0.234, "Cu": 0.1, "S": 0.09, "O": 0.117, "F": 0.121}, "rms_displacement_along_one_axis_at_0_K_Å": {"Na": 0.089, "Cu": 0.045, "S": 0.043, "O": 0.063, "F": 0.064}, "rms_displacement_by_axis_at_298_K_Å": {"Na": {"a": 0.227, "b": 0.101, "c": 0.355}, "Cu": {"a": 0.12, "b": 0.091, "c": 0.079}, "S": {"a": 0.098, "b": 0.082, "c": 0.09}, "O": {"a": 0.12, "b": 0.107, "c": 0.124}, "F": {"a": 0.157, "b": 0.096, "c": 0.085}}}, "ground_state": {"method": "r²SCAN", "program": "dft", "energy_above_hull_meV_per_atom": 0, "magnetic_order": "antiferromagnetic"}, "notes_on_the_results": {"notes": ["For the interpolation, each force constant, apart from the dipoles' part, which is summed by Ewald's method, is shared among its pair's periodic images, with weights that fall as the seventh power of their distance, and the shares are then adjusted to meet Born and Huang's conditions of rotational invariance and zero stress. That leaves the modes at the superlattice's own wavevectors as they were calculated.", "Calculated apart, the lowest mode is 30 cm⁻¹ at q = (0, 2/5, 0), where the interpolation gives 26.", "The zone's boundary is listed only where a wave doubles the cell. The softest mode there has 93% of its kinetic energy on Na, and moves the atoms mostly along c. Na moves furthest.", "The forces are those of its calculated antiferromagnetic order at 0 K.", "The dispersion's lines are in the reciprocal axes of the conventional cell, and run from Γ up to the wave that doubles the primitive cell. A point with * is interpolated, which is least sure for the lowest branches, and can make a real mode imaginary, or an imaginary one real. At ζ = 0 the longitudinal modes have their shift for that direction.", "The remaining notes are on the crystal's structure and ground state.", "Without a U, the gap in r²SCAN of a compound with moments on an open d shell can be several times too narrow."]}, "run_times": {"this_property": ["r²SCAN single point, 136 runs (spin-polarised): from 16 s (16 atoms, 128 k-points) to 2.4 min (80 atoms, 30 k-points) on 16 vCPUs (AMD EPYC), summing to 98 min.", "PBEsol+U single point, 4 runs (16 atoms, spin-polarised): from 14 s (30 k-points, light settings) to 20 s (63 k-points) on 4 vCPUs (AMD EPYC), summing to 69 s.", "PBEsol+U single point (16 atoms, 245 k-points, spin-polarised): 25 s on 16 vCPUs (AMD EPYC).", "PBEsol+U search for the lowest filling of the orbitals, 2 runs (16 atoms, 18 k-points, spin-polarised, light settings): 12 to 14 s each on 4 vCPUs (AMD EPYC).", "PBEsol+U relaxation (16 atoms, 63 k-points, spin-polarised, 6 steps): 17 s on 16 vCPUs (AMD EPYC).", "PBEsol+U single point with band energies, 3 runs (16 atoms, 245 k-points, spin-polarised): from 18 s (bands at 17 k-points) to 32 s (bands at 185 k-points) on 16 vCPUs (AMD EPYC), summing to 75 s.", "PBEsol+U DFPT permittivity and Born charges with their ground state (16 atoms, 100 k-points, further k-points of its own for the field's response, spin-polarised): 55 s on 16 vCPUs (AMD EPYC).", "phonopy, phonon spectrum and thermal properties from given force constants (16 atoms): 5 s on 4 vCPUs (AMD EPYC).", "phonopy, phonon spectrum and thermal properties from given force constants (16 atoms): 27 s on 1 vCPU (Intel Xeon).", "phonopy, phonon density of states from given force constants (16 atoms): 9 s on 1 vCPU (Intel Xeon).", "phonopy, phonon dispersion from given force constants (16 atoms): 1 s on 1 vCPU (Intel Xeon).", "Together these used 27 vCPU-hours."]}}